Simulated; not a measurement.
{"formula": "La3InO6", "space_group": "Cmc2_1", "property": "point defect", "of": {"defect": "interstitial O"}, "method": {"name": "HSE06 supercell at one k-point, with the atoms held where r²SCAN left them after a search in PBEsol, and corrected for its size", "program": "VASP 6.6.1, with our DFT code for the band gap and the permittivities, and pydefect 0.10.1 for the correction", "known_error": "This sort of defect wasn't checked systematically, but donors' levels deeper than 0.1 eV were 0.3 eV from measured ones on average, and anion vacancies' 0.5 eV."}, "notes": ["Charges from +2 to −2 were calculated, in a supercell of 60 atoms whose images lie 9.6 Å apart. There, at one mean-value k-point, away from Γ, VASP relaxed 19 defect structures with PBEsol, and then, with r²SCAN, the best at each charge that the defect held. A relaxation stops, often at its first step in the second functional, once it is predicted to gain under 4 meV more in the first or 8 meV in the second, and that gain is counted. One that runs out of steps may have up to 50 meV left. The size correction (after Kumagai and Oba) uses a static permittivity of 17.3 to 18.4 by axis.", "Only its likeliest places were calculated, so a lower one may have been missed. Only the nearest neighbours are listed, so longer bonds may be left out.", "The remaining notes are on the crystal's structure and ground state.", "The gap in r²SCAN is typically 20 to 30% too narrow, by our tests."], "caution": "Some of these results are doubtful; see the notes after them.", "values": {"host_band_gap_eV": 4.28, "stable_charges": [2, 0, -2], "transition_levels": [{"charges": "+2/0", "above_valence_band_eV": 0.86, "below_conduction_band_eV": 3.42}, {"charges": "0/-2", "above_valence_band_eV": 2.22, "below_conduction_band_eV": 2.06}]}, "structure": {"cell": {"a": 9.466, "b": 11.902, "c": 5.842}, "sites": [["La", "4a", 0, 0.1034, 0], ["La", "8b", 0.1958, 0.3934, 0.0432], ["In", "4a", 0, 0.314, 0.5678], ["O", "4a", 0, 0.2823, 0.2256], ["O", "4a", 0, 0.4681, 0.734], ["O", "8b", 0.1594, 0.0135, 0.2732], ["O", "8b", 0.1595, 0.2365, 0.7569]], "relaxed_in": "r²SCAN", "starting_structure": "a calculated one from the Alexandria database"}, "ground_state": {"method": "r²SCAN", "program": "our DFT code", "energy_above_hull_meV_per_atom": 29, "magnetic_order": "none"}, "notes_on_the_results": {"notes": ["VASP then ran HSE06 on five of the defect's structures and on the perfect cell, with the atoms held. Those are the states that were stable in r²SCAN or might become so, and the hybrid hasn't tested any other charge. The valence-band top is the perfect cell's highest level, moved by r²SCAN's step from its k-point to the true top, and the gap of 4.3 eV is HSE06's by our DFT code.", "As the Fermi level rises through the gap, the defect's charge goes from +2 to 0, then −2. (+2/0) lies 0.86 eV above the valence-band top and 3.42 eV below the conduction-band bottom. It takes more than one electron at once (negative U), and there the charge +1 lies 0.13 eV higher. (0/−2) lies 2.22 eV above the valence-band top and 2.06 eV below the conduction-band bottom. It takes more than one electron at once (negative U), and there the charge −1 lies 0.34 eV higher.", "Counting from the valence-band top, the study from r²SCAN's energies, in the same gap, has (+2/+1) at 0.65 eV; (+1/0) at 0.91 eV; (0/−2) at 2.08 eV.", "At a charge of −2, it has 1 In at 2.04 Å, 3 La at 2.31 to 2.74 Å and 1 O at 2.49 Å. At a charge of 0, it has 1 O at 1.51 Å, and one O atom has moved 0.8 Å away from it. At a charge of +2, it has 2 O at 1.49 Å.", "At a charge of +1, HSE06 leaves a force of 1.6 eV/Å, net of any in the perfect cell, on an atom of a localised state that misses being stable by 0.13 eV, so that state might gain up to some tenths of an eV by relaxing.", "HSE06 often makes so wide a gap too narrow, by a few tenths of an eV or, in the widest, by over 2 eV, so levels may lie further from one edge or both than is given, and one just inside the true gap may be missed."]}, "run_times": {"this_property": ["Our DFT code, r²SCAN single point (20 atoms, 32 k-points): 20 s on 4 vCPUs (Intel Xeon Platinum 8488C).", "Our DFT code, HSE06 single point with band energies (20 atoms, 16 k-points, bands at 2 k-points): 47 s on 16 vCPUs (AMD EPYC 9R45).", "Our DFT code, r²SCAN single point with band energies (20 atoms, 54 k-points, bands at 4 k-points): 64 s on 4 vCPUs (AMD EPYC 7R43).", "Our DFT code, r²SCAN DFPT Γ-point phonons, permittivity and Born charges with their ground state (20 atoms, 32 k-points, further k-points of its own for the field's response): 1.7 min on 16 vCPUs (AMD EPYC).", "pydefect, finite-size charge corrections, 20 runs: 2 to 4 s each on 4 vCPUs, summing to 56 s.", "Its runs, timed or not, include those on the perfect crystal, and the semilocal search for the defect's structures."]}}